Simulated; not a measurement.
{"formula": "Sc4BiSbN", "space_group": "Cmcm", "property": "Mössbauer parameters", "of": {"nucleus": "121Sb"}, "method": {"name": "r²SCAN", "program": "dft", "known_error": "In our tests its isomer shifts missed 16 measured ones by 0.5 mm/s on average, and its quadrupole couplings missed 83 measured ones of various elements, three of them Sb's, by 10% in the median."}, "notes": ["The parameters are for atoms at rest. Velocities are for the γ ray of 37.13 keV. The coupling is eQVzz, for the ground level's tabulated quadrupole moment Q of −543 mb (Stone, IAEA, INDC(NDS)-0833, 2021).", "The hyperfine field rests on the calculated magnetic order, leaves out its orbital and dipolar parts, and isn't given as a value. At Sb in Pd₂MnSb it was 15% too large (Phys. Rev. C 13, OSTI 7362589).", "The isomer shift is against InSb, from the density at the nucleus by a straight line that is fitted to the measured shifts of 16 sites. In our tests that line put InSb itself at +0.47 mm/s, and not at zero. How well it ranks similar crystals hasn't been tested.", "Spin–orbit coupling is left out, which can move the gradients at and beside Bi and Sb. In our tests it moved some heavy elements' by next to nothing, and Bi's in Bi₂Se₃ by over half.", "The gradients are those of the magnetic state, whose order, uneven filling of the orbitals or slight distortion can give a site a gradient or an asymmetry that the structure's symmetry forbids."], "caution": "The crystal's structure or ground state is in some doubt; see the notes after the results.", "values": {"sites": {"Sb": {"isomer_shift_mm_per_s": 1.88, "quadrupole_coupling_mm_per_s": 1.27, "Vzz_1e21_V_per_m2": -2.91, "asymmetry": 0.14, "Vzz_axis": "along b (towards a neighbouring Sc)", "contact_hyperfine_field_T": null}}}, "structure": {"cell": {"a": 6.178, "b": 15.087, "c": 6.179}, "sites": [["Sc", "4c", 0, 0.0938, 0.25], ["Sc", "4c", 0, 0.4021, 0.25], ["Sc", "8d", 0.25, 0.25, 0], ["Bi", "4c", 0, 0.6013, 0.25], ["Sb", "4c", 0, 0.8947, 0.25], ["N", "4c", 0, 0.2493, 0.25]], "relaxed_in": "r²SCAN", "starting_structure": "a calculated one from the Alexandria database"}, "ground_state": {"method": "r²SCAN", "program": "dft", "energy_above_hull_meV_per_atom": 64, "magnetic_order": "ferromagnetic", "kind_of_order_is_decided_in_this_method": false}, "notes_on_the_results": {"notes": ["At Sb the calculation gives a contact hyperfine field of −8.3 T, counted as positive along the crystal's net spin moment.", "By Löwdin's projections, Sb's valence shell holds 1.58 s and 4.10 p electrons, of which the p orbital along the axis of Vzz holds 1.39 electrons, and the two across it 1.36 each on average. These counts move charge from anions to cations, so they compare only between sites with like neighbours, and to about 0.03 electron. In our tests an imbalance of under 0.2 electron followed the gradient poorly. In a few test crystals an s electron was worth about −19 mm/s of shift, and a p electron +1.", "The remaining notes are on the crystal's structure and ground state.", "The magnetic order is undecided, since the lowest states are too close to rank with confidence. DFT often gives a metal weak moments that the real one lacks, so this one's may not be real."]}, "run_times": {"this_property": ["r²SCAN single point with electric field gradients, 2 runs (14 atoms, spin-polarised): 41 s (320 k-points) and 86 s (756 k-points) on 16 vCPUs (AMD EPYC).", "r²SCAN single point (14 atoms, 320 k-points, spin-polarised): 47 s on 16 vCPUs (AMD EPYC).", "Together these used 46 vCPU-minutes."]}}